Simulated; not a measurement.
{"material": "amorphous Al₀.₈Ta₀.₂O₁.₇ on Ga₂AsP", "family": "amorphous insulators on silicon, germanium and other cubic channels", "design": {"channel": "Ga2AsP", "host": "Al", "guest": "Ta", "share": 0.2, "nitrogen": 0}, "what": "one cell of amorphous Al₀.₈Ta₀.₂O₁.₇", "formula": "Al35Ta9O75", "method": "Quenched from the melt with the learned potential PET-MAD, which also gave the vibrations, and relaxed with its cell in r²SCAN (our DFT code). The gap with vibrations is from one snapshot, so its difference from the gap at rest is noisy. A gap is at Γ. It passes over one filled level for every 20 anions, and up to as many empty ones that are spread over fewer than ten atoms. The number of empty levels that are passed over is 2 in r²SCAN, 3 in HSE06, and in dielectric-dependent PBE0 3 at rest and 1 in the snapshot. So those four gaps may not all end on the same level. With 1 empty level passed over in each, and the same filled ones, the gaps would be 4.02, 5.15, 6.76 and 6.84 eV. Our DFT code is version 0.2.0, and VASP is version 6.6.1, in our patched build r10. PET-MAD gives forces in two ways, as the gradient of its energy and by a quicker direct prediction, which needn't agree with it. This cell was quenched with the gradient, and the glasses in the method's own check against measurements with the direct forces. The optical permittivity is from r²SCAN in VASP.", "check_against_measurements": {"summary": "This method failed its check, against internal photoemission from one group on 12 channels and photoemission from seven groups on silicon. Between channels, a change in the insulator's conduction edge over the channel's valence edge was 0.68 eV off (root mean square), where 0.5 was allowed and predicting no change gives 0.70. A change of insulator was 0.69 eV off for electrons, against 0.64, and 0.87 for holes, against 0.92. Without silica, both were about twice as far off as predicting no change. Against internal photoemission, the conduction edges of insulators other than silica lay 0.5 eV too low on silicon, on average, and 0.5 eV too high on germanium. Barriers for holes were 0.7 eV too high on average, and Al₂O₃'s and HfO₂'s on silicon 0.9 to 2.3 eV too high. Nine of the alloy channels weren't compared, SiGe among them. The channel's gap, which the barrier for electrons subtracts, is unchecked, as are the density, the permittivity and the bonds.", "properties": {}}, "caveats": ["By our own rule, a cell is partly crystallised if its cations' strongest Bragg peak is over half a perfect crystal's. Glassy ones have 0.15 to 0.4 of it, and some lie between.", "The hybrid's gaps of these glasses can miss those of real films by about 2 eV either way. Silica's is 9.9 eV against a measured 8.9 (Afanas'ev and Stesmans, 2000)."], "quench_ps": 14.1, "partly_crystallised": false, "density_g_cm3": 4.179, "optical_permittivity_zz": 2.975, "gap_ev": {"r2scan": 4.154, "hse06": 5.563, "dielectric_dependent_pbe0": 7.183, "dielectric_dependent_pbe0_with_vibrations": 6.843}, "cations": {"Al": {"anions_around": 4.371, "median_bond_angstrom": 1.791}, "Ta": {"anions_around": 5.778, "median_bond_angstrom": 1.96}}, "largest_force_left_ev_angstrom": 0.031, "structure_from_learned_potential": {"lattice_angstrom": [[11.459, 0.0, 0.0], [0.0, 11.459, 0.0], [0.0, 0.0, 11.459]], "sites_fractional": [["O", 0.1064, 0.9038, 0.5624], ["O", 0.8663, 0.8404, 0.6984], ["O", 0.7149, 0.7497, 0.8744], ["O", 0.2942, 0.9016, 0.406], ["Al", 0.1577, 0.1914, 0.2419], ["Al", 0.539, 0.9621, 0.6233], ["Al", 0.4618, 0.2217, 0.723], ["Al", 0.0537, 0.3581, 0.4125], ["O", 0.265, 0.2902, 0.2114], ["O", 0.0391, 0.8107, 0.8698], ["O", 0.8683, 0.6491, 0.2441], ["Al", 0.9479, 0.3284, 0.771], ["Ta", 0.8737, 0.8257, 0.872], ["O", 0.3124, 0.2149, 0.7734], ["Al", 0.7034, 0.3167, 0.8159], ["Al", 0.8013, 0.7446, 0.1428], ["Al", 0.5558, 0.174, 0.4694], ["O", 0.2605, 0.6663, 0.543], ["O", 0.4408, 0.7294, 0.8247], ["Al", 0.3193, 0.9403, 0.254], ["O", 0.4959, 0.2319, 0.1241], ["Al", 0.0784, 0.2316, 0.9299], ["O", 0.2562, 0.5117, 0.116], ["Al", 0.5845, 0.5863, 0.0913], ["O", 0.6367, 0.5173, 0.2318], ["O", 0.4268, 0.3144, 0.5876], ["Al", 0.2242, 0.4917, 0.968], ["O", 0.211, 0.3457, 0.4235], ["O", 0.715, 0.2224, 0.9335], ["O", 0.5147, 0.1122, 0.613], ["O", 0.2403, 0.9959, 0.729], ["O", 0.0831, 0.452, 0.2753], ["O", 0.0655, 0.1632, 0.1139], ["Al", 0.2715, 0.0768, 0.8532], ["O", 0.5007, 0.5374, 0.675], ["O", 0.2164, 0.0495, 0.2261], ["O", 0.1066, 0.592, 0.9249], ["O", 0.5227, 0.8149, 0.0055], ["O", 0.8271, 0.9744, 0.921], ["Al", 0.7897, 0.5044, 0.2387], ["Al", 0.3097, 0.6523, 0.1567], ["Al", 0.7413, 0.5888, 0.9132], ["O", 0.5739, 0.5658, 0.9341], ["Ta", 0.7788, 0.01, 0.4156], ["O", 0.0282, 0.2285, 0.3191], ["O", 0.061, 0.7291, 0.4138], ["O", 0.6455, 0.7096, 0.6121], ["O", 0.2553, 0.5984, 0.3156], ["Al", 0.8177, 0.319, 0.0183], ["O", 0.8722, 0.4922, 0.3743], ["Al", 0.5422, 0.6244, 0.5537], ["Al", 0.9342, 0.1576, 0.2095], ["Ta", 0.4646, 0.108, 0.0221], ["O", 0.9134, 0.7869, 0.0455], ["O", 0.0807, 0.2579, 0.7641], ["O", 0.7608, 0.4336, 0.9001], ["O", 0.4679, 0.6837, 0.4167], ["O", 0.3421, 0.4946, 0.8746], ["Al", 0.459, 0.5697, 0.8212], ["Al", 0.3236, 0.2641, 0.4862], ["O", 0.1331, 0.9005, 0.0706], ["Ta", 0.0902, 0.7538, 0.0236], ["O", 0.4469, 0.9749, 0.172], ["Al", 0.5753, 0.804, 0.8555], ["O", 0.0586, 0.5133, 0.4836], ["O", 0.8327, 0.1738, 0.099], ["O", 0.3009, 0.1291, 0.0267], ["O", 0.4631, 0.6269, 0.1745], ["O", 0.8358, 0.4021, 0.1422], ["Al", 0.2167, 0.3378, 0.7764], ["O", 0.6134, 0.9045, 0.7463], ["O", 0.4934, 0.1521, 0.8712], ["O", 0.4063, 0.8985, 0.5925], ["Al", 0.4171, 0.2828, 0.2429], ["Al", 0.3755, 0.8114, 0.9432], ["O", 0.4333, 0.2128, 0.3802], ["O", 0.5597, 0.4986, 0.4642], ["Al", 0.7544, 0.0885, 0.9967], ["O", 0.1277, 0.0863, 0.9167], ["O", 0.9308, 0.3307, 0.5183], ["O", 0.201, 0.4541, 0.6835], ["O", 0.4086, 0.4297, 0.2879], ["O", 0.0806, 0.6725, 0.1721], ["Al", 0.5768, 0.9008, 0.1243], ["Al", 0.5105, 0.5402, 0.3206], ["O", 0.6656, 0.932, 0.536], ["Ta", 0.2591, 0.9756, 0.574], ["Al", 0.1577, 0.5647, 0.5962], ["Al", 0.167, 0.05, 0.0656], ["Al", 0.5684, 0.402, 0.5945], ["O", 0.2709, 0.7259, 0.0164], ["O", 0.8748, 0.6596, 0.5487], ["O", 0.6553, 0.28, 0.5165], ["Ta", 0.3108, 0.7299, 0.4051], ["Al", 0.0145, 0.5968, 0.7979], ["O", 0.7334, 0.4588, 0.6058], ["O", 0.3645, 0.9603, 0.9183], ["Al", 0.7197, 0.8326, 0.6403], ["O", 0.3052, 0.7883, 0.2334], ["O", 0.1798, 0.3488, 0.9338], ["O", 0.8746, 0.0402, 0.2861], ["O", 0.6375, 0.0839, 0.3757], ["O", 0.8827, 0.641, 0.8598], ["Al", 0.2467, 0.4416, 0.2628], ["Ta", 0.8771, 0.499, 0.5531], ["O", 0.6948, 0.838, 0.1925], ["O", 0.733, 0.6282, 0.0668], ["O", 0.0666, 0.6724, 0.6707], ["Ta", 0.9851, 0.7938, 0.5542], ["O", 0.8161, 0.2677, 0.718], ["O", 0.576, 0.3273, 0.7394], ["Al", 0.8007, 0.2543, 0.5642], ["Ta", 0.0184, 0.602, 0.3142], ["O", 0.9421, 0.3009, 0.9265], ["O", 0.8351, 0.113, 0.5209], ["O", 0.8729, 0.8735, 0.4679], ["O", 0.2611, 0.1271, 0.5202], ["O", 0.9552, 0.4737, 0.7143], ["O", 0.6217, 0.0258, 0.0435]]}, "structure_after_r2scan": {"lattice_angstrom": [[11.409, 0.017, 0.115], [0.017, 11.707, 0.202], [0.115, 0.202, 11.229]], "sites_fractional": [["O", 0.1013, 0.8965, 0.5439], ["O", 0.8628, 0.8346, 0.6969], ["O", 0.7109, 0.7564, 0.8923], ["O", 0.3053, 0.8911, 0.4091], ["Al", 0.1686, 0.1828, 0.2541], ["Al", 0.5356, 0.9713, 0.6208], ["Al", 0.4665, 0.2175, 0.7249], ["Al", 0.0572, 0.3576, 0.4179], ["O", 0.2699, 0.2873, 0.2181], ["O", 0.0357, 0.8072, 0.8653], ["O", 0.862, 0.6399, 0.2469], ["Al", 0.9513, 0.3293, 0.7792], ["Ta", 0.8669, 0.8281, 0.871], ["O", 0.3133, 0.2086, 0.77], ["Al", 0.7024, 0.3192, 0.8237], ["Al", 0.7958, 0.7313, 0.1393], ["Al", 0.5712, 0.1888, 0.4683], ["O", 0.2602, 0.6624, 0.5473], ["O", 0.4481, 0.7308, 0.8171], ["Al", 0.3214, 0.9335, 0.2541], ["O", 0.4997, 0.2463, 0.1142], ["Al", 0.083, 0.236, 0.9485], ["O", 0.2546, 0.5119, 0.1178], ["Al", 0.5855, 0.5765, 0.0922], ["O", 0.6323, 0.5056, 0.2324], ["O", 0.4314, 0.3145, 0.5871], ["Al", 0.222, 0.4923, 0.968], ["O", 0.2165, 0.357, 0.4277], ["O", 0.7155, 0.2225, 0.9443], ["O", 0.5272, 0.12, 0.6113], ["O", 0.1812, 0.0357, 0.6946], ["O", 0.0796, 0.4513, 0.2774], ["O", 0.078, 0.1687, 0.1195], ["Al", 0.2475, 0.0699, 0.8263], ["O", 0.5046, 0.5381, 0.6758], ["O", 0.2138, 0.0395, 0.234], ["O", 0.1017, 0.5891, 0.9275], ["O", 0.505, 0.8476, 0.9869], ["O", 0.8286, 0.9764, 0.9184], ["Al", 0.7866, 0.4955, 0.2425], ["Al", 0.3081, 0.651, 0.1528], ["Al", 0.7413, 0.5845, 0.9133], ["O", 0.5773, 0.5676, 0.9327], ["Ta", 0.7835, 0.0187, 0.4198], ["O", 0.037, 0.228, 0.3282], ["O", 0.0552, 0.7269, 0.4087], ["O", 0.6477, 0.7153, 0.5966], ["O", 0.2542, 0.5966, 0.3157], ["Al", 0.8177, 0.3151, 0.0277], ["O", 0.8665, 0.4854, 0.3817], ["Al", 0.5493, 0.6224, 0.55], ["Al", 0.9441, 0.1621, 0.2162], ["Ta", 0.4774, 0.1144, 0.03], ["O", 0.9098, 0.7809, 0.0449], ["O", 0.0826, 0.2589, 0.7705], ["O", 0.7599, 0.4309, 0.9077], ["O", 0.4673, 0.6772, 0.4135], ["O", 0.3448, 0.5081, 0.8807], ["Al", 0.4627, 0.5758, 0.8212], ["Al", 0.332, 0.2699, 0.4802], ["O", 0.1251, 0.8998, 0.0724], ["Ta", 0.0895, 0.7571, 0.0213], ["O", 0.4533, 0.974, 0.1805], ["Al", 0.5767, 0.8109, 0.8487], ["O", 0.0577, 0.5128, 0.4862], ["O", 0.8439, 0.1667, 0.1025], ["O", 0.3168, 0.1004, 0.0364], ["O", 0.4633, 0.6264, 0.1699], ["O", 0.8337, 0.3857, 0.1583], ["Al", 0.2179, 0.3318, 0.7762], ["O", 0.6199, 0.9032, 0.7316], ["O", 0.4997, 0.1388, 0.8689], ["O", 0.3885, 0.9341, 0.6143], ["Al", 0.4234, 0.2924, 0.2386], ["Al", 0.3633, 0.8146, 0.9209], ["O", 0.4502, 0.225, 0.3776], ["O", 0.5645, 0.498, 0.4646], ["Al", 0.7632, 0.0878, 0.0009], ["O", 0.129, 0.0946, 0.9252], ["O", 0.9363, 0.3297, 0.5283], ["O", 0.2061, 0.4521, 0.6866], ["O", 0.4069, 0.4322, 0.2882], ["O", 0.0777, 0.6692, 0.1719], ["Al", 0.5729, 0.8974, 0.118], ["Al", 0.5075, 0.5391, 0.3219], ["O", 0.6475, 0.9384, 0.5139], ["Ta", 0.2452, 0.9889, 0.5572], ["Al", 0.1565, 0.5605, 0.5983], ["Al", 0.1713, 0.0441, 0.07], ["Al", 0.5714, 0.4044, 0.6004], ["O", 0.2675, 0.7267, 0.0107], ["O", 0.8757, 0.6529, 0.5451], ["O", 0.6688, 0.2883, 0.523], ["Ta", 0.3094, 0.7232, 0.4029], ["Al", 0.0095, 0.5961, 0.8026], ["O", 0.7294, 0.4659, 0.6218], ["O", 0.3124, 0.9421, 0.8711], ["Al", 0.7258, 0.8367, 0.6081], ["O", 0.303, 0.7862, 0.2286], ["O", 0.1887, 0.3482, 0.9372], ["O", 0.8941, 0.0398, 0.296], ["O", 0.6616, 0.1129, 0.3687], ["O", 0.8748, 0.6429, 0.8536], ["Al", 0.2449, 0.4402, 0.2676], ["Ta", 0.8742, 0.496, 0.5598], ["O", 0.6824, 0.8178, 0.1807], ["O", 0.7376, 0.611, 0.0699], ["O", 0.0638, 0.6706, 0.6696], ["Ta", 0.984, 0.786, 0.5541], ["O", 0.8195, 0.2702, 0.7284], ["O", 0.5741, 0.3257, 0.7473], ["Al", 0.8098, 0.2479, 0.5737], ["Ta", 0.0132, 0.5978, 0.316], ["O", 0.9474, 0.3068, 0.9382], ["O", 0.8379, 0.1072, 0.5371], ["O", 0.8501, 0.8663, 0.4829], ["O", 0.262, 0.1321, 0.4797], ["O", 0.9578, 0.4732, 0.7209], ["O", 0.6302, 0.0284, 0.0557]]}, "run_times": ["r²SCAN and HSE06 on the channel's crystal in our DFT code (8 atoms): 49 s on 16 vCPUs (AMD EPYC).", "melt and quench of the insulator on the channel with PET-MAD, 10 runs (235 atoms): 700 to 1,373 s each on 16 vCPUs (AMD EPYC, Intel Xeon).", "r²SCAN relaxation of the stack in our DFT code, 10 runs (235 atoms): 227 to 734 s each on 16 vCPUs (Intel Xeon).", "melt, quench and vibrations of the glass with PET-MAD, on its energy's gradient, 6 runs (119 atoms): 4,141 to 4,448 s each on 4 vCPUs (AMD EPYC).", "r²SCAN relaxation of the glass in our DFT code, 6 runs (119 atoms): 109 to 292 s each on 16 vCPUs (AMD EPYC).", "levels of the glass in our DFT code, once with HSE06 and twice with dielectric-dependent PBE0, 6 runs (119 atoms): 168 to 453 s each on 16 vCPUs (AMD EPYC, Intel Xeon)."]}